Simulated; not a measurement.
{"formula": "Co2TiGa", "space_group": "Fm-3m", "property": "relaxed structure and ground state", "method": {"name": "RPBE", "program": "dft", "in_general": "The crystal is relaxed with density functional theory in a plane-wave PAW code, using RPBE, a GGA functional, with spin. DFT starts from a learned potential's guess (PET-MAD or PET-OMat) where that lies near the starting structure, and from the starting structure too where the guess goes far. A few collinear magnetic orders are tried wherever a moment survives, and the relaxation keeps the starting symmetry unless such an order lowers it. All this is at 0 K, for perfectly ordered crystals, without zero-point energy, spin–orbit coupling, a Hubbard U or long-range dispersion forces."}, "structure": {"cell": {"a": 5.884}, "sites": [["Co", "8c", 0.25, 0.25, 0.25], ["Ti", "4a", 0, 0, 0], ["Ga", "4b", 0.5, 0.5, 0.5]], "relaxed_in": "RPBE", "starting_structure": "a measured one from the Crystallography Open Database", "before_relaxation": {"space_group": "Fm-3m", "cell": {"a": 5.848}, "sites": [["Co", "8c", 0.25, 0.25, 0.25], ["Ti", "4a", 0, 0, 0], ["Ga", "4b", 0.5, 0.5, 0.5]]}}, "values": {"volume_Å3_per_atom": 12.73, "density_g_per_cm3": 7.68, "formation_energy_eV_per_atom": -0.482, "band_gap_eV": 0.0, "magnetic_order": "ferromagnetic", "net_spin_moment_μB_per_formula_unit": 1.01, "largest_atomic_spin_moment_μB": 0.66}, "measured": ["Measured at an unlisted temperature: a = 5.848 Å (Ooiwa, Journal of the Physical Society of Japan 54, 1581, 1985; COD 1525031). The relaxed volume is 1.9% larger."], "notes_on_the_results": {"notes": ["Relaxed Co₂TiGa: space group Fm-3m, 4 atoms in the primitive cell, 12.73 Å³ per atom, 7.68 g/cm³", "Neighbours: Co has 4 Ga at 2.55 Å, 4 Ti at 2.55 Å and 6 Co at 2.94 Å. Ti has 8 Co at 2.55 Å and 6 Ga at 2.94 Å. Ga has 8 Co at 2.55 Å and 6 Ti at 2.94 Å.", "Formation energy: −0.482 eV per atom, from ferromagnetic hcp Co (space group P6_3/mmc), hcp Ti (space group P6_3/mmc) and α-Ga (space group Cmce).", "Magnetism: ferromagnetic, with a net moment of 1.01 μB per formula unit (μ₀M = 0.231 T). The moments within atomic spheres, whose radii are about 0.4 of each atom's shortest bond and so grow with it, are Co 0.66, Ti −0.16 μB.", "This is the lowest state found from eight collinear starts. On the structure relaxed from parallel spins, rougher runs with fewer k-points give the states these energies in meV per Co, by the share of Co–Co pairs that are opposed: parallel, 0; 1/3 at 2.94 Å, +4.1; 1/6 at 2.94 Å, +9.3; 2/3 at 2.94 Å (0.5 μB on Co), +37. With each relaxed and with the full k-points, the best other state lies 4.2 meV per Co higher. The list leaves out further states, from +50 up.", "Band gap (RPBE): none, so it is a metal. The density of states at the Fermi level, averaged over about 0.1 eV, is 0.38 per eV per atom. Its spin polarisation is 92%, in favour of the majority spin. It isn't a half-metal: the minority spin has a gap of 0.20 eV, but the Fermi level lies 0.08 eV below it."]}, "run_times": {"this_calculation": ["RPBE single point, 8 runs: from 3 s (4 atoms, 6×6×6 k-mesh, spin-polarised) to 66 s (8 atoms, 2,048 k-points, spin-polarised) on 4 vCPUs, summing to 2.5 min.", "RPBE relaxation, 3 runs (spin-polarised): from 5 s (4 atoms, 9×9×9 k-mesh, 5 steps) to 55 s (8 atoms, 392 k-points, 6 steps) on 4 vCPUs, summing to 69 s.", "RPBE relaxation (8 atoms, 2,048 k-points, spin-polarised, 5 steps): 26 s on 16 vCPUs (AMD EPYC).", "RPBE single point, 4 runs (spin-polarised, light settings): from 5 s to 26 s (both of those: 4 atoms, 9×9×9 k-mesh) on 4 vCPUs, summing to 44 s.", "RPBE single point with band energies, 3 runs (4 atoms, 16×16×16 k-mesh, spin-polarised): from 20 s (bands at 5 k-points) to 30 s (bands at 145 k-points) on 4 vCPUs (Intel Xeon), summing to 70 s.", "Together these used 29 vCPU-minutes."]}}